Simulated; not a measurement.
{"formula": "VO2", "space_group": "C2/m", "property": "vacancy", "of": {"defect": "O vacancy", "site": ["O", "4i", 0.1337, 0, 0.5066], "charge": 0}, "method": {"name": "r²SCAN+U (U = 1 eV on V) supercell, relaxed in a fixed cell", "program": "dft"}, "notes": ["Those differ slightly, which adds to the error of any difference between the runs, and can by itself fail a check.", "It is in a ferromagnetic supercell of 72 atoms that repeats every 9.3 Å.", "The crystal is a metal, so the vacancy's electrons weren't started on chosen atoms, where a U might hold them.", "With a U, the energy of elemental O has a shift that is fitted to measured formation enthalpies.", "In the compound the chemical potential of O is at most its element's, and wherever it is lower, the vacancy costs less by as much.", "An element's sites are numbered in the order in which the structure lists them.", "The remaining notes are on the crystal's structure and ground state.", "A real form can lie above another if it is made at high pressure or temperature. DFT can also misrank two forms, as r²SCAN puts rutile above anatase, and hcp Co above bcc.", "r²SCAN+U can choose the wrong magnetic order, or give one to a crystal that really has none.", "A U can give moments to a compound with one d electron that really has none, as it does the metal SrVO₃, and VO₂, whose ions really pair."], "caution": "The crystal's structure or ground state is in some doubt; see the notes after the results.", "values": {"formation_energy_with_its_atom_put_in_its_element_eV": 3.19, "the_same_with_no_atom_moved_eV": 4.67, "element_as": "O₂'s fitted energy", "change_of_net_moment_muB": 2.0}, "structure": {"cell": {"a": 12.042, "b": 3.653, "c": 6.475, "beta": 106.49}, "sites": [["V", "4i", 0.1015, 0, 0.1848], ["V", "4i", 0.1923, 0, 0.7672], ["O", "4i", 0.0604, 0, 0.8724], ["O", "4i", 0.1337, 0, 0.5066], ["O", "4i", 0.2691, 0, 0.1581], ["O", "4i", 0.3623, 0, 0.7895]], "relaxed_in": "r²SCAN+U (U = 1 eV on V)", "starting_structure": "a measured one from the Crystallography Open Database"}, "ground_state": {"method": "r²SCAN+U", "program": "dft", "energy_above_hull_meV_per_atom": 8, "magnetic_order": "ferromagnetic"}, "notes_on_the_results": {"notes": ["Of the sites that DFT relaxed, the cheapest is O2.", "Relaxing moves the nearest atom, V, by 0.49 Å outwards. The only distance that shortens by 0.4 Å or more, to under 3.6 Å, is O–V, from 2.44 to 1.90 Å.", "The vacancy is set against the supercell relaxed without it, which lies 0.06 eV under the undistorted crystal. A learned potential (PET-OMat) gave DFT its first guesses. It also pushed the atoms around this vacancy to look for other minima, and the lowest that it reached in that way led DFT to the same energy as another starting structure. From the undistorted crystal, DFT reached the same energy. Also relaxed: O4, 0.46 eV higher (its largest move is O's 0.35 Å); O3 from a pushed guess, 0.76 eV higher (its largest move is O's 0.34 Å); O3 from its first guess, 0.80 eV higher (its largest move is O's 0.28 Å). That comparison is only on the relaxation's coarser k-points. A further site was relaxed only with that potential, which puts O1 higher, though it can misrank them.", "The remaining notes are on the crystal's structure and ground state.", "The crystal lies 8 meV per atom above another structure of this formula, one from our own calculations in space group P2_1/c.", "The crystal comes out as a metal with its U, which suits insulators: a U favours moments, and an order of charges or orbitals that would open a gap can be missed."]}, "run_times": {"this_property": ["The learned potential PET-OMat, relaxations of a supercell with a vacancy (71 atoms, 4 defect positions): 97 s on 16 vCPUs (Intel Xeon).", "r²SCAN+U relaxation in a fixed cell, 9 runs (24 k-points, spin-polarised): from 4.7 min (71 atoms, 9 steps) to 19 min (71 atoms, 24 steps) on 16 vCPUs (AMD EPYC), summing to 80 min.", "r²SCAN+U single point, 4 runs (spin-polarised): from 2.1 min to 6.5 min (both of those: 71 atoms, 24 k-points) on 16 vCPUs, summing to 13 min.", "r²SCAN+U single point (12 atoms, 144 k-points, spin-polarised): 38 s on 4 vCPUs (Intel Xeon 6975P-C).", "r²SCAN+U single point, 2 runs (189 k-points, spin-polarised): 7.4 min (72 atoms) and 9.1 min (71 atoms) on 32 vCPUs (AMD EPYC).", "r²SCAN+U single point (71 atoms, 24 k-points, spin-polarised): 7.0 min on 16 vCPUs (AMD EPYC).", "Together these used 36 vCPU-hours.", "Its runs, timed or not, include those on the perfect crystal, but not any shared ones behind its element's energy."]}}